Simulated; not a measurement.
{"formula": "Cs2Te2", "space_group": "Pbam", "property": "doping limits", "method": {"name": "r²SCAN+rVV10 supercells of the charged native defects, at one k-point, corrected for their size, and set against HSE06's band edges", "program": "VASP 6.6.1, with our DFT code for the band edges and the permittivity, and pydefect 0.10.1 for the correction", "known_error": "Where two crystals' limits differed by 0.75 eV or more, the one with the lower value had reached the higher measured carrier density in 26 of 26 p-type pairs, mostly against three oxides, and 36 of 47 n-type ones, and in wide gaps the limits can be too hopeful by 0.7 eV or more."}, "notes": ["The limits are from vacancies of Cs and Te; the vacancy of a whole Te₂ group; interstitial Cs and Te; the antisites Cs on Te and Te on Cs. Net charges are in brackets, with any spin. The elements' usual charges are no guide here, so each is taken with its electrons paired at growing charges of both signs, up to one that is too great for it, and beyond 4 only as far as its ions' full charges lead. One that involves only Cs keeps its usual charge, though. Unpaired electrons are tried where one of those states has a level for them. A listed state needn't be the defect's stable one anywhere in the gap, and at a high charge may include carriers that the host traps beside it. A defect that rebuilds its bonds in a way that wasn't calculated may cost less, which would make a limit too hopeful. No group was calculated as an interstitial. The supercell has 48 atoms, and its images lie 12.1 Å apart. There, at one mean-value k-point, away from Γ, VASP relaxed 59 defect structures with PBEsol, and then, with r²SCAN+rVV10, each defect's best at each charge that it held. A relaxation stops, often at its first step in the second functional, once it is predicted to gain under 4 meV more in the first or 8 meV in the second, and that gain is counted. One that runs out of steps may have up to 50 meV left. The size correction (after Kumagai and Oba) uses a static permittivity of 6.8 to 9.4 by axis.", "A limit is the Fermi level at which the first of these native defects costs nothing, and says nothing of whether a dopant dissolves or is shallow.", "The remaining notes are on the crystal's structure and ground state.", "The gap in r²SCAN+rVV10 is typically 20 to 30% too narrow, by our tests."], "caution": "The crystal's structure or ground state is in some doubt; see the notes after the results.", "structure": {"cell": {"a": 6.075, "b": 11.538, "c": 4.993}, "sites": [["Cs", "4g", 0.1645, 0.1379, 0], ["Te", "4h", 0.1374, 0.4024, 0.5]], "relaxed_in": "r²SCAN+rVV10", "starting_structure": "a calculated one from the Materials Project"}, "values": {"host_band_gap_eV": 1.83, "p_type_limit_above_valence_band_eV": -0.74, "n_type_limit_below_conduction_band_eV": null, "growth_for_these_limits": "the best for each doping"}, "ground_state": {"method": "r²SCAN+rVV10", "program": "our DFT code", "energy_above_hull_meV_per_atom": 0, "magnetic_order": "none"}, "notes_on_the_results": {"notes": ["Aligned by the mean electrostatic potential, HSE06's valence-band top lies 0.29 eV below r²SCAN+rVV10's, and its conduction-band bottom 0.25 eV above r²SCAN+rVV10's, whose gap is 1.29 eV with the supercell's settings. These values leave out spin–orbit coupling, which narrows the ground state's gap by 0.06 eV. The chemical potentials are bounded by the crystal's competing phases, calculated in our DFT code with r²SCAN+rVV10 at 0 K. Any lower form of its own formula is ignored.", "p-type limit: −0.74 eV, counted from the valence-band top into the gap, and so inside the band. Only with the Fermi level there would the Te₂ vacancy (2+) cost nothing. This is in the growth that favours p-type doping most, with chemical potentials, counted from the elements at 0 K, of −2.00 eV for Cs and −0.21 eV for Te, in equilibrium with solid Cs₂Te₃ from the Materials Project.", "In that growth, with the Fermi level at the valence-band top, the formation energies, in the order in which the donors would pin it, are 1.48 eV for the Te₂ vacancy (2+), 0.78 eV for Te on Cs (+), 1.67 eV for interstitial Te (2+), 1.38 eV for interstitial Te (+, spin 1/2), 1.45 eV for Cs on Te (+), 1.76 eV for the Te₂ vacancy (+, spin 1/2) and 2.12 eV for interstitial Cs (+). Where a defect costs more at a greater charge, by these energies it never takes that charge with the Fermi level in the gap. Around the Te₂ vacancy (2+), its 4 nearest Cs (at first 3.59 Å away) move about 0.25 Å outwards, counted from where the group's middle was.", "n-type limit: not settled, since the whole cell rearranged around interstitial Te (4−), which might pin first. The structures that did settle put it at 0.22 eV or more, counted from the conduction-band bottom into the gap. With the Fermi level at that value, the Cs vacancy (−) costs nothing. This is with chemical potentials, counted from the elements at 0 K, of −1.61 eV for Cs and −0.59 eV for Te, in equilibrium with solid Cs₅Te₃ from the Materials Project.", "In that growth, with the Fermi level at the conduction-band bottom, the formation energies, in the order in which the acceptors would pin it, are −0.22 eV for the Cs vacancy (−), 0.13 eV for the Te vacancy (2−), 0.21 eV for the Te vacancy (−, spin 1/2), 0.57 eV for Te on Cs (2−, spin 1/2), 1.17 eV for Te on Cs (3−), 0.89 eV for the Te₂ vacancy (2−), 1.01 eV for interstitial Te (2−), 0.61 eV for Te on Cs (−), 0.75 eV for Cs on Te (−), 0.91 eV for the Te₂ vacancy (−, spin 1/2) and 1.36 eV for interstitial Te (−, spin 1/2). Where a defect costs more at a greater charge, by these energies it never takes that charge with the Fermi level in the gap. For the Te₂ vacancy (3−) and Cs on Te (3−) there is only a rough estimate from PBEsol, by which each would pin the Fermi level later. Around the Cs vacancy (−), its 3 nearest Cs (at first 3.76 to 3.99 Å away) move by 0.3 to 0.6 Å inwards, and its 8 nearest Te (at first 3.83 to 4.09 Å away) move about 0.1 Å outwards.", "The Te vacancy (2+), the Te vacancy (+), the Te₂ vacancy (4+), the Te₂ vacancy (3+), interstitial Te (4+), interstitial Te (3+), Cs on Te (3+), Cs on Te (2+), Te on Cs (3+) and Te on Cs (2+) are left out, since each doesn't hold that charge here, and takes electrons from the valence band or from distant atoms. The Te vacancy (4−) and the Te₂ vacancy (4−) are left out, since each doesn't hold that charge here, and gives electrons to the conduction band or to distant atoms. Whether a defect holds a charge was tested only in PBEsol or r²SCAN, so a state that is left out might be held with the Fermi level between r²SCAN's band edge and HSE06's. The p-type limit lies beyond r²SCAN's own band edge, so such a state could pin the Fermi level sooner. A hole or an electron in a wide orbital that is made of a band's own states is taken to move with that band's edge from r²SCAN to HSE06. The formation energies above include that change, which is 0.50 eV for Te on Cs (3−). Far inside a band, a charge state that wasn't calculated can form first. So may one that the defect doesn't hold at the band's edge. Such a limit can therefore be too hopeful, by up to about 1 eV.", "The remaining notes are on the crystal's structure and ground state.", "Only estimates put some other structures of this formula higher, so one may still be lower. They rest on stored DFT results in our DFT code's r²SCAN and VASP's r²SCAN, shifted by a fit to the scale of our DFT code's r²SCAN+rVV10. Only the shift depends on structures that a learned potential relaxed."]}, "run_times": {"this_property": ["Our DFT code, r²SCAN single point, 2 runs (8 atoms): 5 s (24 k-points) and 7 s (120 k-points) on 4 vCPUs (AMD EPYC 9R45).", "Our DFT code, r²SCAN single point with band energies, 4 runs (8 atoms): from 5 s (24 k-points, bands at 17 k-points) to 22 s (24 k-points, bands at 71 k-points) on 4 vCPUs, summing to 65 s.", "Our DFT code, HSE06 single point with band energies (8 atoms, 64 k-points, bands at 3 k-points): 1.8 min on 32 vCPUs (AMD EPYC).", "Our DFT code, r²SCAN DFPT Γ-point phonons, permittivity and Born charges with their ground state (8 atoms, 64 k-points, further k-points of its own for the field's response): 3.8 min on 4 vCPUs (Intel Xeon 6975P-C).", "pydefect, finite-size charge corrections, 77 runs: 2 to 3 s each on 4 vCPUs (AMD EPYC), summing to 3.2 min.", "Its runs, timed or not, include those on the perfect crystal, and any on an element, but not those behind its hull of competing phases."]}}